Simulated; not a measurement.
{"formula": "Ga2O3", "space_group": "C2/m", "property": "a dopant's or impurity's charge states, levels and formation energy", "of": {"defect": "In on Ga's site", "site": ["Ga", "4i", 0.3413, 0, 0.1856]}, "series": ["Guests on Ga's site in Ga2O3 (C2/m)", "In on Ga's site in different crystals"], "results": {"r²SCAN": {"method": {"name": "r²SCAN supercell at one k-point, searched from several starting structures in PBEsol, corrected for its size, and set against HSE06's band edges, with the energies of the states that are stable or nearly so from a larger supercell of 160 atoms", "program": "VASP 6.6.1 for the supercells and the alignment of the band edges, and our DFT code for the host's permittivities, gap in HSE06 and competing phases, with our own scripts for the search, the relaxations and the size correction", "known_error": "As it's run here, against 16 measured levels of s and p elements on a site (12 in Si or Ge), this method was 0.09 eV off on average, or 7% of the gap (34% at worst), where guessing mid-gap is 31% off. That passed our mark. It gave no value for 2 more. The tests of the method as it's run here weren't blind: the calculation, and our rules for which values count, were refined after results on those cases had been seen, though nothing was fitted to them. Formation energies were checked only for 8 interstitial 3d metals in Si, and were 0.43 eV (16%) from measured ones on average, and mostly too low.", "formation_energies": "They are VASP's, all lowered by 0.08 eV, which is our DFT code's difference from it on single points at a charge of 0, each with its own elements. That is because VASP's PAW files here are lighter."}, "values": {"host_band_gap_in_HSE06_eV": 4.2, "stable_charges": [0], "transition_levels": [], "formation_energy_with_fermi_level_at_valence_band_top_eV": {"0": 0.33}, "formation_energy_with_fermi_level_in_mid_gap_eV": 0.33, "growth_for_these_energies": {"favours_the_defect": "most", "chemical_potentials_from_elements_at_0_K_eV": {"In": -2.99, "Ga": -3.57}, "in_equilibrium_with": ["solid InGaO₃ from the Materials Project"]}}, "bader_charges": {"method": "Bader's partition of r²SCAN's density in our DFT code, on VASP's structures and spins, in units of e. They are usually much smaller than formal charges.", "by_the_cell's_charge": {"0": {"guest": 2.0, "atom_that_it_replaces": 2.03, "nearest_neighbours": [{"element": "O", "count": 6, "mean_charge": -1.33, "in_the_perfect_crystal": -1.33}]}}}, "second_code": {"method": "Our DFT code repeated the stable states in r²SCAN as single points on VASP's structures and spins, with its own PAW files and its own energies of the elements. It then searched each for a lower electronic state, with the spin free and the atoms held. The structures, the band edges, any change in a larger supercell and any hydrogen-like estimate are taken from the first calculation, so those aren't checked. For a localised carrier only the closed shell at its structure was repeated, since its energy is taken from that.", "formation_energy_from_the_elements_in_mid_gap": {"VASP_eV": 0.98, "dft_eV": 0.9, "difference_as_percent": -8.4}, "search_by_charge": {"0": "It found no state more than 0.05 eV lower."}}}, "HSE06": {"method": {"name": "HSE06 supercell at one k-point, with the atoms relaxed from where r²SCAN left them after a search in PBEsol, and corrected for its size, with r²SCAN's changes of energy in a larger supercell of 160 atoms", "program": "Our DFT code, after the semilocal runs in VASP 6.6.1, with our own scripts for the search, the relaxations and the size correction", "known_error": "As it's run here, against 18 measured levels of s and p elements on a site (13 in Si or Ge), this method was 0.08 eV off on average, or 9% of the gap (36% at worst), and mostly too high, where guessing mid-gap is 32% off. That passed our mark. The tests of the method as it's run here weren't blind: the calculation, and our rules for which values count, were refined after results on those cases had been seen, though nothing was fitted to them."}, "values": {"host_band_gap_eV": 4.21, "stable_charges": null, "transition_levels": [{"charges": "+1/0", "above_valence_band_eV": null, "below_conduction_band_eV": null}]}}, "DD-RSH-CAM": {"method": {"name": "DD-RSH-CAM supercell at one k-point, with the atoms relaxed from where r²SCAN left them after a search in PBEsol, and corrected for its size, with r²SCAN's changes of energy in a larger supercell of 160 atoms", "program": "Our DFT code, after the semilocal runs in VASP 6.6.1, with our own scripts for the search, the relaxations and the size correction", "known_error": "As it's run here, against 16 measured levels of s and p elements on a site (13 in Si or Ge), this method was 0.10 eV off on average, or 10% of the gap (42% at worst), and mostly too high, where guessing mid-gap is 31% off. That passed our mark. It gave no value for 2 more. The tests of the method as it's run here weren't blind: the calculation, and our rules for which values count, were refined after results on those cases had been seen, though nothing was fitted to them."}, "values": {"host_band_gap_eV": 5.72, "stable_charges": null, "transition_levels": [{"charges": "+1/0", "above_valence_band_eV": null, "below_conduction_band_eV": null}]}}}, "agreement": "This defect has settled charges or levels only in r²SCAN, so no other functional confirms them.", "formation_energy_from_the_elements_in_mid_gap": {"about": "The guest comes from its element at 0 K, and any atom that it replaces returns to its own, so no compound limits their chemical potentials. The Fermi level is in the middle of HSE06's gap, and each method has its own lowest charge there. The elements have r²SCAN's structures and magnetic orders in each method, but for weak moments and moves worth under 0.05 eV, and any change that r²SCAN found in a larger supercell is added in each. Unless it's noted otherwise, the r²SCAN and rev-vdW-DF2 values are VASP's, shifted by our DFT code's difference from it on single points in r²SCAN. The HSE06 value comes from the same code and supercells as its levels, with no dispersion forces. The rev-vdW-DF2 value comes from single points in VASP on r²SCAN's structures and spins, at each charge within 0.5 eV of the lowest in r²SCAN. HSE06's and rev-vdW-DF2's formation energies haven't been checked against measurements.", "r²SCAN": {"program": "VASP, shifted towards our DFT code", "charge": 0, "energy_eV": 0.9}, "HSE06": {"program": "our DFT code", "charge": 0, "energy_eV": 1.11, "by_charge_with_fermi_level_at_valence_band_top_eV": {"0": 1.11}}, "rev-vdW-DF2": {"program": "VASP, shifted towards our DFT code", "charge": 0, "energy_eV": 1.16}, "agreement": {"on_the_sign": "they agree", "spread_eV": 0.26, "spread_as_percent_of_the_mean_size": 25}}, "explaining_quantities": {"about": "These are for the first supercell, and the charges that came out stable, except those whose energy is only an estimate. Each functional relaxes from the last one's structure, and stops once it's predicted to gain under 8 meV more (16 in r²SCAN, after its first step), so distances may be a few hundredths of an Å off its own minimum, or still the last one's. One k-point can split bonds that should be equal, by as much as 6% for a soft centre in a narrow gap, and so a splitting of that size doesn't show a real distortion. A guest's move off its site may be false too. Orbitals are Kohn–Sham ones at the supercell's one k-point, which misses the band edges, and count from that functional's own valence-band top with no correction for the cell's charge, so they aren't transition levels. The nearest atoms needn't all be bonded.", "host_band_edges_on_r²SCAN's_structure_with_the_mean_potentials_aligned": {"r²SCAN": {"valence_band_top_eV": 0.0, "conduction_band_bottom_eV": 3.0}, "HSE06": {"valence_band_top_eV": -0.86, "conduction_band_bottom_eV": 3.34}}, "host_static_permittivity_in_r²SCAN_principal_values": [10.1, 10.5, 12.4], "r²SCAN": {"moments_and_shares": "within VASP's atomic spheres", "nearest_atoms_of_the_replaced_atom_Å": {"O": [1.94, 1.95, 1.95, 2.01, 2.07, 2.07]}, "by_charge": {"+1": {"is_settled": false, "nearest_atoms_Å": {"O": [2.07, 2.08, 2.14, 2.15, 2.19, 2.19]}, "guest_off_its_site_Å": 0.07, "largest_move_of_a_host_atom_Å": 0.26, "percent_of_the_trapped_carrier_on_the_guest": 0}, "0": {"nearest_atoms_Å": {"O": [2.07, 2.09, 2.09, 2.15, 2.19, 2.19]}, "guest_off_its_site_Å": 0.05, "largest_move_of_a_host_atom_Å": 0.18, "the_cell's_moment_μB": 0, "highest_filled_orbital": {"eV": -0.01, "percent_on_the_guest": 0}, "lowest_empty_orbital": {"eV": 3.87, "percent_on_the_guest": 2}}}}, "HSE06": {"moments_and_shares": "Hirshfeld's and Voronoi's, in our DFT code", "nearest_atoms_of_the_replaced_atom_Å": {"O": [1.94, 1.94, 1.94, 2.01, 2.08, 2.08]}, "by_charge": {"+1": {"is_settled": false, "nearest_atoms_Å": {"O": [2.07, 2.07, 2.12, 2.15, 2.18, 2.19]}, "guest_off_its_site_Å": 0.07, "largest_move_of_a_host_atom_Å": 0.27, "the_cell's_moment_μB": 1, "moment_on_the_guest_μB": 0.0, "highest_filled_orbital": {"eV": -0.05, "percent_on_the_guest": 0}, "lowest_empty_orbital": {"eV": 1.38, "percent_on_the_guest": 0}}, "0": {"is_settled": false, "nearest_atoms_Å": {"O": [2.07, 2.09, 2.09, 2.15, 2.19, 2.2]}, "guest_off_its_site_Å": 0.04, "largest_move_of_a_host_atom_Å": 0.17, "the_cell's_moment_μB": 0, "highest_filled_orbital": {"eV": -0.03, "percent_on_the_guest": 0}, "lowest_empty_orbital": {"eV": 5.09, "percent_on_the_guest": 2}}}}, "DD-RSH-CAM": {"moments_and_shares": "Hirshfeld's and Voronoi's, in our DFT code", "nearest_atoms_of_the_replaced_atom_Å": {"O": [1.94, 1.94, 1.94, 2.01, 2.08, 2.08]}, "by_charge": {"+2": {"is_settled": false, "nearest_atoms_Å": {"O": [2.02, 2.07, 2.08, 2.14, 2.16, 2.17]}, "guest_off_its_site_Å": 0.3, "largest_move_of_a_host_atom_Å": 0.97, "the_cell's_moment_μB": 0, "highest_filled_orbital": {"eV": -0.09, "percent_on_the_guest": 0}, "lowest_empty_orbital": {"eV": 6.42, "percent_on_the_guest": 3}}, "+1": {"is_settled": false, "nearest_atoms_Å": {"O": [2.07, 2.07, 2.11, 2.13, 2.19, 2.2]}, "guest_off_its_site_Å": 0.06, "largest_move_of_a_host_atom_Å": 0.26, "the_cell's_moment_μB": 1, "moment_on_the_guest_μB": 0.0, "highest_filled_orbital": {"eV": -0.05, "percent_on_the_guest": 0}, "lowest_empty_orbital": {"eV": 3.74, "percent_on_the_guest": 0}}, "0": {"is_settled": false, "nearest_atoms_Å": {"O": [2.07, 2.09, 2.09, 2.14, 2.19, 2.19]}, "guest_off_its_site_Å": 0.03, "largest_move_of_a_host_atom_Å": 0.17, "the_cell's_moment_μB": 0, "highest_filled_orbital": {"eV": -0.03, "percent_on_the_guest": 0}, "lowest_empty_orbital": {"eV": 6.64, "percent_on_the_guest": 2}}}}}, "structure": {"host": {"relaxed_in": "r²SCAN", "relaxed_by": "our DFT code", "cell": {"a": 12.256, "b": 3.04, "c": 5.809, "beta": 103.81}, "sites": [["Ga", "4i", 0.0905, 0, 0.2948], ["Ga", "4i", 0.3413, 0, 0.1856], ["O", "4i", 0.1642, 0, 0.6091], ["O", "4i", 0.1733, 0, 0.0635], ["O", "4i", 0.4963, 0, 0.7562]], "starting_structure": "a measured one from the Crystallography Open Database"}, "defect_in_r²SCAN": {"supercell_vectors_Å": [[7.517, 1.52, -5.638], [-6.128, 7.599, -0.002], [4.74, 7.599, 5.643]], "the_16_nearest_atoms_from_the_guest_by_charge_Å": {"+1, not settled": [["O", -0.37, 1.67, 1.17], ["O", -0.37, -1.67, 1.19], ["O", -1.98, 0.0, -0.8], ["O", 2.15, 0.0, 0.1], ["O", 0.18, -1.61, -1.47], ["O", 0.18, 1.61, -1.48], ["Ga", 0.04, 3.09, -0.07], ["Ga", 0.04, -3.1, -0.05], ["Ga", -1.72, 1.53, -2.16], ["Ga", -1.71, -1.53, -2.17], ["O", 1.18, 0.0, 3.0], ["Ga", -3.25, 0.0, 0.55], ["Ga", 0.17, 1.55, 2.91], ["Ga", 0.2, -1.56, 2.92], ["O", 2.48, 0.0, -2.27], ["Ga", 3.07, -1.58, 0.57]], "0": [["O", 2.04, 0.0, 0.33], ["O", -0.44, 1.67, 1.18], ["O", -0.44, -1.66, 1.19], ["O", -2.0, 0.0, -0.79], ["O", 0.14, -1.61, -1.48], ["O", 0.14, 1.61, -1.48], ["Ga", -0.01, -3.09, -0.04], ["Ga", -0.01, 3.09, -0.06], ["Ga", -1.75, -1.53, -2.15], ["Ga", -1.75, 1.53, -2.15], ["O", 1.09, 0.0, 3.12], ["Ga", 0.11, 1.55, 2.92], ["Ga", 0.11, -1.55, 2.93], ["Ga", -3.28, 0.0, 0.56], ["Ga", 2.97, 1.55, 0.59], ["Ga", 2.97, -1.55, 0.6]]}}}, "notes": {"on all the methods": ["Charges from +2 to −2 were calculated, in a supercell of 80 atoms whose images lie 9.5 Å apart. There, at one mean-value k-point, away from Γ, VASP relaxed 65 defect structures with PBEsol, and then, with r²SCAN, the best at each charge that the defect held. A relaxation stops, often at its first step in the second functional, once it is predicted to gain under 4 meV more in the first or 8 meV in the second (16 after its first step), and that gain is counted. One that runs out of steps may have up to 50 meV left. The size correction (after Kumagai and Oba) uses a static permittivity of 10.1 to 12.5 by axis. Of the structures in PBEsol, 4 began from random distortions on the reported site, at a charge of 0. Where PBEsol left other forms near the best there, the lowest few were relaxed in r²SCAN too. That stage found no clearly lower state that is counted. Each of two sites of Ga had its own search through the charges. The numbers here are for the site Ga2, on which the defect costs least in r²SCAN, to within 0.1 eV, in mid-gap.", "The levels on the other site are only for information, and are from r²SCAN's energies in the first supercell, counted from HSE06's valence-band top. On Ga1 it costs 0.61 eV more in mid-gap, and has (+1/0) at 0.79 eV.", "An electron that might trap itself beside it wasn't sought.", "Only the nearest neighbours are listed, so longer bonds may be left out.", "An element's sites are numbered in the order in which the structure lists them.", "Every value leaves out spin–orbit coupling, which in r²SCAN hardly changes the host's gap.", "The host was relaxed with its symmetry kept. On a coarser k-mesh that both codes took, VASP's gap with the supercell's PAW files differs from our DFT code's in HSE06 by −0.022 eV (−0.5%), and in DD-RSH-CAM by −0.020 eV (−0.4%).", "DD-RSH-CAM's share of exact exchange comes from the electronic permittivity in r²SCAN, and wasn't made self-consistent. Fitted to the screening in the random-phase approximation on r²SCAN's bands, its inverse range is 1.48 Å⁻¹.", "The search can still miss a lower structure. In 91 settled defects of a random sample, twelve further random starting structures at each charge that they held lowered the least energy at some Fermi level by over 0.1 eV in 11, in r²SCAN's first supercell. The median of those falls was 0.4 eV (17% of the gap), and the largest 1.9 eV. Counting unstable charges too, 27 of 424 states fell by over 0.1 eV. This record's values include no such further random structures.", "To scale any error here, 0.1 eV is 2.4% of this crystal's gap in HSE06. The tests and other runs of ours that the methods' notes cite mostly used earlier builds of the programs."], "on r²SCAN": ["Aligned by the mean electrostatic potential, HSE06's valence-band top lies 0.86 eV below r²SCAN's, and its conduction-band bottom 0.34 eV above r²SCAN's, whose gap is 3.00 eV with the supercell's settings. Unless it is said below, a deep level stays put while those edges move, so its depth changes by that edge's shift.", "With r²SCAN, VASP also relaxed the states that are stable or nearly so in a larger supercell, of 160 atoms whose images lie 12.2 Å apart, and corrected them likewise. That changed their energies by −0.02 eV at +1 with the hole trapped and −0.01 eV at 0. The results include those changes, while the structures and the relaxation that follows a capture are the first cell's. Any other charge takes the change of the nearest one that was repeated without a trapped carrier. Counting from the valence-band top, the first cell alone gave (+1/0) at 0.65 eV. Not all of that is settled.", "At a charge of 0, it has 6 O at 2.07 to 2.19 Å, where Ga had 6 O at 1.94 to 2.08 Å. At a charge of +1 the defect has the localised hole. It is shared by two O, which close from 2.81 to 2.40 Å and hold 44% and 40% of its orbital.", "The following capture's numbers are only for information, and aren't settled, since the energy of one of its two charges isn't. At a charge of +1 the defect can capture an electron from the conduction-band bottom, which frees 3.54 eV. The atoms then move, by 2.1 amu^½ Å in mass-weighted distance, and give 1.12 eV to phonons, so the emission peaks at 2.43 eV. Of that relaxation, 0.33 eV is the correction for the cell's size, mostly for the ions' polarisation beyond it. The motion and its forces are only those within the cell. By the forces that set off that motion, the phonons' mean energy is 57 meV, and so the Huang–Rhys factor is 20. That makes the band 0.59 eV wide at half its height in the cold, and 0.66 eV at 300 K. The two states' parabolas cross 1.3 eV up, which is the classical barrier to capture without light. Any error in HSE06's gap passes into these energies.", "A hole traps itself beside it by 0.65 eV, and in the perfect crystal by 0.68 eV, so the defect hardly binds it, and the energy and levels at a charge of +1 aren't counted.", "These numbers aren't settled, and are only for information. With the Fermi level at the valence-band top, the formation energy came out at 0.95 eV at a charge of +2 and −0.33 eV at +1. A localised carrier's energy is from an orbital of the distorted cell without it, and moves with its band edge from r²SCAN to HSE06. Counted from the valence-band top, the runs put the level (+1/0) at 0.65 eV.", "O₂ is taken as no richer than at 1000 K and 1 bar, and all else is at 0 K.", "HSE06 often makes so wide a gap too narrow, by a few tenths of an eV or, in the widest, by over 2 eV, so levels may lie further from one edge or both than is given, and one just inside the true gap may be missed. The edges' error also passes into the formation energies of charged states, and of those with a shallow or localised carrier.", "The chemical potentials rest on energies at 0 K in r²SCAN, by our DFT code, of the elements, the host and any competing phases, each relaxed within its symmetry and searched for lower magnetic states in small cells. Those phases were picked from lists of known and predicted crystals by earlier calculations and learned potentials' estimates, so one may have been missed. Unmeasured cells that seem to be only the host with a little of the guest weren't counted.", "The formation energy depends only on the difference between the two chemical potentials, and other pairs may give the same."], "on HSE06": ["Our DFT code then relaxed the perfect cell and three of the defect's structures in HSE06, on the same lattice. The perfect cell's atoms moved by up to 0.02 Å, which gained 0.03 eV, and the defect's structures were given the same moves beforehand. The valence-band top and the gap of 4.21 eV are HSE06's by our DFT code for the crystal's own cell, whose atoms were relaxed likewise, but on a k-mesh and with its symmetry kept. That widened the gap by 0.01 eV.", "The study in r²SCAN has these doubts. A hole traps itself beside it by 0.65 eV, and in the perfect crystal by 0.68 eV, so the defect hardly binds it, and the energy and levels at a charge of +1 aren't counted. The hybrid started only from its structures, so a level beside a charge of +1 isn't settled here either.", "At each structure's end our DFT code searched for a lower electronic state, with the net spin free. The atoms were held in that search, so it can miss a state that is lower only once they have moved. For the states that count it found none more than 0.03 eV lower.", "With r²SCAN, VASP also relaxed the states that are stable or nearly so in a larger supercell, of 160 atoms whose images lie 12.2 Å apart, and corrected them likewise. That changed their energies by −0.02 eV at +1 and −0.01 eV at 0. HSE06 wasn't run in that cell, and its energies at those charges are given the same changes. Any other charge takes the change of the nearest one that was repeated without a trapped carrier. Where its own hole is spread and not trapped, that state takes the change of the one without it.", "As the Fermi level rises through the gap, the defect's charge seems to go from +1 to 0. (+1/0) isn't settled, and came out 0.22 eV above the valence-band top and 3.98 eV below the conduction-band bottom. No negative state was found to be stable in the gap.", "Counting from the valence-band top, the study from r²SCAN's energies, in HSE06's gap of 4.20 eV on r²SCAN's structure, has (+1/0) at 0.65 eV. That study's energy at a charge of +1 isn't plain r²SCAN's, whose self-interaction tends to spread a carrier. The trapped hole's energy is taken from its orbital, as calculated in the same structure without that carrier. Not all of that study's levels are settled.", "At a charge of 0, it has 6 O at 2.07 to 2.20 Å, where Ga had 6 O at 1.94 to 2.08 Å. At a charge of +1, with one unpaired electron and 87% of the atoms' spin on two O, it has 6 O at 2.07 to 2.19 Å, where Ga had 6 O at 1.94 to 2.08 Å.", "At a charge of +2 it can rearrange, but the best such structure that was found misses being stable by 0.54 eV where it comes nearest: it has 6 O at 2.02 to 2.18 Å, where Ga had 6 O at 1.94 to 2.08 Å, and lies 0.3 Å off the site, and 2 O atoms have moved 0.9 Å off their sites, and two O have formed a bond of 1.49 Å.", "The defect's own relaxation in HSE06 gained 0.07 eV at +2, 0.03 eV at +1 and 0.01 eV at 0. With self-interaction taken out, the study in r²SCAN traps a hole 0.65 eV from the valence-band top, at a charge of +1. Methods can differ by half an eV or more on such a carrier, even on one structure.", "The following capture's numbers are only for information, and aren't settled, since its level isn't. At a charge of +1 the defect can capture an electron from the conduction-band bottom, which frees 3.98 eV. The atoms then move, by 2.2 amu^½ Å in mass-weighted distance, and give 1.25 eV to phonons, so the emission peaks at 2.74 eV. Of that relaxation, 0.33 eV is the correction for the cell's size, mostly for the ions' polarisation beyond it. The motion and its forces are only those within the cell. By the forces that set off that motion, the phonons' mean energy is 58 meV, and so the Huang–Rhys factor is 22. That makes the band 0.63 eV wide at half its height in the cold, and 0.70 eV at 300 K. The two states' parabolas cross 1.5 eV up, which is the classical barrier to capture without light. Any error in HSE06's gap passes into these energies.", "HSE06 often makes so wide a gap too narrow, by a few tenths of an eV or, in the widest, by over 2 eV, so levels may lie further from one edge or both than is given, and one just inside the true gap may be missed.", "The search can miss holes that are trapped on separate anions, and the hybrid was given a further start for them only where its notes say so, on one choice of atoms. So a state with several holes may lie lower than any here, by some tenths of an eV or more, which would move or add levels on the valence band's side."], "on DD-RSH-CAM": ["Our DFT code then relaxed the perfect cell and three of the defect's structures in DD-RSH-CAM, on the same lattice. The perfect cell's atoms moved by up to 0.06 Å, which gained 0.18 eV, and the defect's structures were given the same moves beforehand. The valence-band top and the gap of 5.72 eV are DD-RSH-CAM's by our DFT code for the crystal's own cell, whose atoms were relaxed likewise, but on a k-mesh and with its symmetry kept. That widened the gap by 0.04 eV. DD-RSH-CAM's share of exact exchange falls from 100% at short range to 26% at long range, which is the inverse of the crystal's electronic permittivity, and is half way between at 0.3 Å.", "The study in r²SCAN has these doubts. A hole traps itself beside it by 0.65 eV, and in the perfect crystal by 0.68 eV, so the defect hardly binds it, and the energy and levels at a charge of +1 aren't counted. The hybrid started only from its structures, so a level beside a charge of +1 isn't settled here either.", "At a charge of +2, some of the holes are in a bond between the host's own O atoms. In DD-RSH-CAM the lowest such bond that we found in the perfect crystal, calculated likewise, has its own level (+2/0) 1.40 eV above the valence-band top. The defect's state in DD-RSH-CAM lies 0.92 eV higher than it would with such holes in such bonds far away (by that bond's energy in the first supercell), so they are taken as the host's, and that method counts no charge from +2 up. Whether a charge more positive than +1 is stable isn't known.", "At each structure's end our DFT code searched for a lower electronic state, with the net spin free. The atoms were held in that search, so it can miss a state that is lower only once they have moved. For the states that count it found none more than 0.03 eV lower.", "With r²SCAN, VASP also relaxed the states that are stable or nearly so in a larger supercell, of 160 atoms whose images lie 12.2 Å apart, and corrected them likewise. That changed their energies by −0.02 eV at +1 and −0.01 eV at 0. DD-RSH-CAM wasn't run in that cell, and its energies at those charges are given the same changes. Any other charge takes the change of the nearest one that was repeated without a trapped carrier. Where its own hole is spread and not trapped, that state takes the change of the one without it.", "As the Fermi level rises through the gap, the defect's charge seems to go from +2 to +1, then 0. (+2/+1) isn't settled, and came out 0.55 eV above the valence-band top and 5.17 eV below the conduction-band bottom. (+1/0) isn't settled, and came out 1.34 eV above the valence-band top and 4.38 eV below the conduction-band bottom. No negative state was found to be stable in the gap.", "Counting from the valence-band top, the study from r²SCAN's energies, in HSE06's gap of 4.2 eV, has (+1/0) at 0.65 eV. That puts (+1/0) 3.54 eV below HSE06's conduction-band bottom. That study's energy at a charge of +1 isn't plain r²SCAN's, whose self-interaction tends to spread a carrier. The trapped hole's energy is taken from its orbital, as calculated in the same structure without that carrier. Not all of that study's levels are settled.", "At a charge of 0, it has 6 O at 2.07 to 2.19 Å, where Ga had 6 O at 1.93 to 2.08 Å. At a charge of +1, with one unpaired electron and 81% of the atoms' spin on one O, it has 6 O at 2.07 to 2.20 Å, where Ga had 6 O at 1.93 to 2.08 Å. At a charge of +2, it has 6 O at 2.02 to 2.17 Å, where Ga had 6 O at 1.93 to 2.08 Å, and lies 0.3 Å off the site, and 2 O atoms have moved 1.0 Å off their sites, and two O have formed a bond of 1.46 Å.", "The defect's own relaxation in DD-RSH-CAM gained 0.17 eV at +2, 0.16 eV at +1 and 0.01 eV at 0. With self-interaction taken out, the study in r²SCAN traps a hole 0.65 eV from the valence-band top, at a charge of +1. Methods can differ by half an eV or more on such a carrier, even on one structure.", "The following capture's numbers are only for information, and aren't settled, since its level isn't. At a charge of +1 the defect can capture an electron from the conduction-band bottom, which frees 4.38 eV. The atoms then move, by 2.8 amu^½ Å in mass-weighted distance, and give 1.42 eV to phonons, so the emission peaks at 2.96 eV. Of that relaxation, 0.32 eV is the correction for the cell's size, mostly for the ions' polarisation beyond it. The motion and its forces are only those within the cell. By the forces that set off that motion, the phonons' mean energy is 54 meV, and so the Huang–Rhys factor is 26. That makes the band 0.65 eV wide at half its height in the cold, and 0.74 eV at 300 K. The two states' parabolas cross 1.5 eV up, which is the classical barrier to capture without light. Any error in DD-RSH-CAM's gap passes into these energies.", "In our tests on oxides of Zn, Cd or main-group metals, DD-RSH-CAM's gap was usually wider than the measured one, in nine of them by 0.7 eV on average. So this gap may be too wide, and levels may lie nearer one edge or both than is given.", "The search can miss holes that are trapped on separate anions, and the hybrid was given a further start for them only where its notes say so, on one choice of atoms. So a state with several holes may lie lower than any here, by some tenths of an eV or more, which would move or add levels on the valence band's side.", "This In has no valence electron left to give once the defect's charge is 0, so at +2 the further holes are on the host's atoms."]}, "run_times": ["HSE06 single point, with a search for lower states, in our DFT code (80 atoms): 228 s on 8 vCPUs (AMD EPYC).", "HSE06 relaxation, with a search for lower states, in our DFT code (80 atoms): 163 s on 8 vCPUs (AMD EPYC).", "HSE06 band edges of the host in our DFT code (10 atoms): 18 s on 16 vCPUs (AMD EPYC).", "HSE06 relaxation of the host's own cell in our DFT code (10 atoms): 97 s on 8 vCPUs (Intel Xeon).", "HSE06 band edges of the host in our DFT code (10 atoms): 29 s on 8 vCPUs (AMD EPYC).", "HSE06 relaxation, with a search for lower states, in our DFT code, 2 runs (80 atoms): 17 to 24 s each on one H100.", "HSE06 relaxation, with a search for lower states, in our DFT code (80 atoms): 15 s on one H200.", "DD-RSH-CAM single point, with a search for lower states, in our DFT code (80 atoms): 378 s on 8 vCPUs (AMD EPYC).", "DD-RSH-CAM relaxation, with a search for lower states, in our DFT code (80 atoms): 300 s on 8 vCPUs (AMD EPYC).", "DD-RSH-CAM band edges of the host in our DFT code (10 atoms): 24 s on 16 vCPUs (AMD EPYC).", "DD-RSH-CAM relaxation of the host's own cell in our DFT code (10 atoms): 240 s on 8 vCPUs (Intel Xeon).", "DD-RSH-CAM band edges of the host in our DFT code (10 atoms): 210 s on 8 vCPUs (Intel Xeon).", "DD-RSH-CAM relaxation, with a search for lower states, in our DFT code, 3 runs (80 atoms): 25 to 50 s each on one H200.", "HSE06 single point, with a search for lower states, in our DFT code (80 atoms): 12 s on one H100.", "DD-RSH-CAM single point, with a search for lower states, in our DFT code (80 atoms): 14 s on one H100.", "HSE06 single point of a reference in our DFT code, 2 runs (1 to 4 atoms): 26 to 37 s each on 8 vCPUs (AMD EPYC).", "r²SCAN single point, with a search for lower states, in our DFT code, 3 runs (80 atoms): 51 to 55 s each on 8 vCPUs (AMD EPYC, Intel Xeon).", "r²SCAN single point of a reference in our DFT code, 2 runs (1 to 4 atoms): 4 s each on 8 vCPUs (AMD EPYC)."]}